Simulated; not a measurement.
{"material": "amorphous Co₆₅Zr₂₀B₁₅", "nominal_atomic_percent": {"B": 15.0, "Co": 65.0, "Zr": 20.0}, "how_its_cells_were_made": "The learned potential PET-OMat-S 1.0 cooled 4 melts of about 100 atoms (starting temperature 3400 to 3600 K) at 94 to 99 K/ps, with its pressure corrected to DFT's, to 45% of their starting temperature, and then to 300 K in a few ps. VASP, in r²SCAN at one k-point, with collinear spin from a ferromagnetic start, then relaxed each glass's atoms and volume at 0 K. So fast a quench leaves more disorder than a real glass has, and the composition may really crystallise or unmix.", "cell": "Number 3 of 4. One cell's values scatter about the glass's.", "atoms_in_the_cell": {"B": 15, "Co": 65, "Zr": 20}, "structure": {"method": "A learned potential's quench, relaxed in r²SCAN by VASP.", "cubic_cell_side_angstrom": 10.69, "positions_angstrom": {"B": [[10.44, 8.92, 7.0], [6.05, 0.82, 0.2], [8.3, 0.67, 7.52], [7.56, 7.02, 0.96], [5.7, 0.07, 5.47], [10.05, 3.93, 6.86], [7.76, 8.65, 4.46], [4.23, 6.69, 0.39], [5.3, 5.39, 7.4], [8.01, 3.53, 9.79], [3.91, 7.15, 3.79], [1.06, 3.76, 0.44], [2.68, 8.67, 8.27], [9.2, 5.18, 4.04], [10.42, 1.46, 5.16]], "Co": [[0.39, 1.53, 3.29], [2.78, 7.1, 5.55], [5.62, 8.23, 3.46], [2.76, 5.14, 1.09], [7.22, 4.31, 0.79], [10.34, 0.25, 6.78], [10.14, 3.45, 4.66], [1.84, 6.9, 7.72], [7.67, 3.89, 4.3], [7.59, 0.33, 9.46], [4.4, 0.64, 9.63], [3.89, 8.57, 9.96], [6.97, 6.51, 6.99], [4.35, 9.71, 7.57], [4.53, 1.23, 3.97], [8.37, 1.87, 0.26], [2.21, 2.81, 4.43], [3.39, 5.17, 7.0], [4.11, 1.16, 6.21], [4.86, 4.47, 0.2], [8.58, 1.54, 4.1], [5.8, 8.01, 1.02], [9.89, 10.28, 10.26], [6.14, 0.42, 7.47], [7.35, 2.37, 8.16], [6.96, 4.2, 6.51], [8.73, 4.53, 8.17], [1.48, 9.98, 2.8], [5.04, 6.49, 5.37], [9.1, 5.56, 5.99], [2.73, 3.0, 6.68], [8.57, 8.04, 6.22], [9.02, 9.58, 8.2], [8.05, 8.62, 10.34], [3.93, 3.34, 2.58], [2.99, 5.37, 3.48], [0.43, 1.85, 0.69], [7.93, 10.47, 5.82], [6.92, 8.82, 7.93], [8.68, 5.85, 10.49], [0.73, 9.1, 8.81], [8.29, 5.82, 2.37], [9.94, 3.9, 10.21], [0.27, 5.55, 0.8], [2.65, 1.31, 2.65], [7.01, 10.19, 1.24], [7.82, 8.35, 2.5], [6.54, 1.94, 5.52], [3.56, 7.82, 1.89], [8.84, 2.32, 6.34], [7.28, 6.46, 4.59], [1.45, 3.61, 2.41], [0.17, 5.49, 3.05], [4.35, 7.41, 7.48], [5.87, 9.61, 9.82], [3.82, 5.71, 9.25], [6.13, 2.57, 10.25], [0.26, 7.37, 5.86], [6.48, 4.57, 8.91], [9.42, 7.22, 4.02], [1.7, 9.14, 6.51], [1.75, 0.66, 5.25], [6.15, 8.72, 5.77], [6.77, 10.45, 3.71], [0.63, 2.49, 6.65]], "Zr": [[3.62, 9.49, 4.71], [9.31, 0.21, 1.98], [4.74, 3.83, 4.99], [3.22, 2.44, 0.29], [1.19, 5.06, 5.51], [10.21, 9.68, 4.56], [1.69, 10.25, 0.38], [6.42, 2.22, 2.42], [1.47, 7.57, 3.34], [2.23, 0.59, 8.09], [9.47, 3.44, 2.12], [10.0, 1.86, 8.84], [4.77, 2.92, 8.1], [4.49, 10.29, 1.68], [6.23, 6.87, 9.54], [9.77, 6.91, 8.4], [9.95, 7.92, 1.25], [5.59, 5.74, 2.43], [1.83, 7.14, 10.35], [1.35, 4.37, 8.72]]}}, "density": {"method": "The volume that VASP's r²SCAN gave after the learned potential's quench.", "known_error": "Against 31 measured amorphous metals it was 3% high on average, and its root-mean-square error in a change was 9%.", "g_per_cm3": 7.91}}